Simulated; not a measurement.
{"fragment": "SiHI2", "formula": "SiHI2", "covered_by": "I*, 8 in the cell, or 5.9 a nm²", "face": "Mo₃Si(110)", "about": "Part of a network of reactions for the thermal atomic layer deposition of Mo3Si on itself. The slab was cut from the crystal at rev-vdW-DF2's lattice (a = 4.891 Å), and is 6.7 Å thick, with its lowest 44% of atoms held and Si outermost. In rev-vdW-DF2 it had the lowest surface energy of 15 endings of 5 low-index faces that aren't polar, each in its smallest cell, at chemical potentials midway between those of the film's equilibria with its two neighbouring solids. In rev-vdW-DF2's tests of this slab with Cl, CO and an adatom, a finer k-mesh than the energies' moved an energy of adsorption by up to 0.008 eV (0.5%), a wider cell (where the site was the same) by 0.005 eV (0.3%), and more held layers by 0.05 eV (3.1%), where the percentages are of those energies' mean size.", "method": "Plane-wave PAW DFT in our DFT code. rev-vdW-DF2 made the structures and vibrations, from starts that learned potentials proposed, and r²SCAN+rVV10, optB88-vdW and RPBE are single points on those structures. optB88-vdW is close kin to rev-vdW-DF2, so their agreement shows little. RPBE has no dispersion, so it binds large fragments too weakly, to the slab and to each other. A star marks what is adsorbed. Energies are electronic, with no zero-point energy unless they say so. PET-MAD ran with D3 dispersion. The slab is Mo48Si24, with its lowest 32 atoms held, in a cell of 1.35 nm² by 25 Å, with a dipole correction. Its k-mesh is 2×2 shifted for structures and 3×3 shifted for energies, which are extrapolated from a Gaussian smearing of 0.2 eV. Each energy had a search for lower electronic states. rev-vdW-DF2's also tested for a magnet, and the other methods have spin only where it found one. In a bond or a structure the slab's atoms are marked (s) and the layer's (l), and z is from the slab's highest atom under the layer alone. Atoms count as bonded within 1.22 times the sum of their covalent radii plus 0.1 Å, and hollows of different stacking aren't told apart. Wavenumbers are with the slab held still, so by the reduced mass the stretch of a bond to one of its atoms is too low, by up to about half where that atom is much the lighter. The layer is held still too, so the stretch of a heavy atom's bond to one of its light atoms can be several times too low. The layer's copies are spectators, and whatever the equation names is added to them. Every structure has that same count, which stay whole on the slab but are arranged anew, and its energy is taken against the layer alone, as its own search arranged it, which needn't be the lowest way. What is added can squeeze the spectators into the rest of a small cell, which can cost more than on a wide face at this coverage. Only a metal atom that is added, bare or in a complex, may bond to spectators, and not if one of its ligands is their like. Any other bond to one counts as another species, and so as another step. Whether such a layer would form, or last at a process's temperature, isn't tested here.", "the_layer_alone_in_rev-vdW-DF2": {"copies_by_their_bonds": {"I to 1 Mo and 1 Si": 8}}, "known_errors": ["Against 9 binding energies of H, O and small molecules on Ru, Rh and Ir, derived from measurements, the mean absolute error was 0.33 eV (29% of the mean size) in rev-vdW-DF2, 0.49 (43%) in r²SCAN+rVV10, 0.33 (29%) in optB88-vdW and 0.29 (25%) in RPBE. In rev-vdW-DF2, all of them were too strong. RPBE's error is mostly that of NH₃ and two alkanes, which it binds too weakly or not at all. In rev-vdW-DF2, 7 differences between them of over 0.2 eV (0.61 on average) were 25% off, and 100% had the right sign. So rev-vdW-DF2 missed our pass mark (0.2 eV and 25%, with differences under 50% off and 85% right in sign). Trends between faces are barely tested. No measured case had a halogen, a precursor or a large ligand, or was on Mo or a compound.", "That check is of clean faces. Among spectators only two values were checked, water's binding among O on Ru and CO's barrier to burning among O on Rh (with 0.44 of a layer, against the measured 0.5), and the mean absolute error was 0.18 eV (20% of the mean size) in rev-vdW-DF2, 0.33 (37%) in r²SCAN+rVV10, 0.18 (21%) in optB88-vdW and 0.27 (30%) in RPBE. These are too few for a pass.", "A lower arrangement may exist. A fragment that is no step's reactant has seldom had such a start.", "Of 161 random states and tops on covered faces, a search twice as long from another seed found one lower by over 0.1 eV for 29 (18%), by 1.12 eV at most, and only a higher one for 25. It found one for 1 of the 2 that had none.", "In 14 random cases with no spin in the narrower cells, VASP's r²SCAN+rVV10 gave the saddles' heights over their two ends within 0.008 eV of this program's on average (1.0% of their mean size), and 0.04 eV at worst."], "search": "The learned potential PET-MAD relaxed 64 starts, and then 32 changes to the lowest. Some were set aside, as it bonded to a spectator (35 starts); two spectators came within bonding distance (8 starts); a spectator rose out of contact with the slab (3 starts). Another learned potential relaxed the lowest again. DFT relaxed 6 of the proposed structures. The given state is from one that was taken from the path of a step.", "reaction": "2 HI(g) + SiH4(g) → SiHI2* + 2.5 H2(g)", "its_energy_eV": {"covered": {"rev-vdW-DF2": -1.11, "r²SCAN+rVV10": -1.05, "optB88-vdW": -1.02, "RPBE": 0.65, "range": "1.76 eV, 184% of their mean size (0.09 eV without RPBE)", "signs": "differ, but only by RPBE's"}, "clean": {"rev-vdW-DF2": -3.33, "r²SCAN+rVV10": -3.3, "optB88-vdW": -3.33, "RPBE": -2.11}}, "rise_from_the_clean_face_eV": {"rev-vdW-DF2": 2.22, "r²SCAN+rVV10": 2.26, "optB88-vdW": 2.31, "RPBE": 2.75, "range": "0.53 eV, 22% of their mean size (0.09 eV without RPBE)", "signs": "agree"}, "in_rev-vdW-DF2": {"bonded": "Si to 2 Mo and 2 Si; H to 1 Mo; I to 1 Si", "bonded_on_the_clean_face": "I to 1 Mo (×2); Si to 1 Mo", "bonds_to_the_slab_Å": {"Si2–Mo(s)": [2.5, 2.64], "Si2–Si(s)": [2.69, 2.69], "H3–Mo(s)": [1.84], "I4–Si(s)": [3.08]}, "own_bonds_Å": {"I1–Si2": 2.53, "Si2–H3": 1.64, "Si2–I4": 2.56}, "bader_charge_e": -0.27, "bader_charges_e": {"I1": -0.38, "Si2": 1.01, "H3": -0.55, "I4": -0.34}, "work_function_eV": {"the_layer_alone": 4.83, "with_it": 4.96}, "wavenumbers_cm-1": "34 50 58 65 79 113 236 295 357 581 1375 1445", "to_the_nearest_spectators_Å": ["H3–I(l) 2.76", "Si2–I(l) 3.19", "I4–I(l) 3.62"], "structure_Å": "I1 0.00 0.00 3.44; Si2 1.68 0.50 1.62; H3 1.08 1.99 1.28; I4 3.57 1.47 3.06; Mo(s) 2.11 -1.00 -0.33; Mo(s) 1.31 1.96 -0.55; Si(s) -0.31 -0.24 -0.03; Si(s) 3.74 1.10 0.00; I(l) 0.02 4.06 2.77; I(l) 2.72 -2.45 2.20; I(l) 5.78 4.23 2.28"}, "doubts": ["Some of these results are doubtful; see the notes after them."], "notes_on_the_results": {"doubts": ["In rev-vdW-DF2 1 of 5 starts of SiHI2* on the clean face didn't stay as they were. The lowest of those became SiI2* + H*, 0.47 eV above the given state, which may be short-lived."]}, "run_times": ["a search for a fragment's layers with the learned potential PET-MAD (84 atoms): 1,198 s on 16 vCPUs (AMD EPYC).", "anneals by molecular dynamics, and relaxations with a learned potential, and not DFT (80 atoms): 90 s on one shared H100.", "relaxations with a learned potential, and not DFT, 2 runs (80 to 84 atoms): 1 to 2 s each on one shared H100.", "rev-vdW-DF2 relaxation of a slab in our DFT code, 10 runs (80 to 84 atoms): 74 to 262 s each on 16 vCPUs (AMD EPYC, Intel Xeon).", "rev-vdW-DF2 single point on a slab in our DFT code, with a search for lower electronic states, 4 runs (80 to 84 atoms): 34 to 428 s each on 16 vCPUs (AMD EPYC).", "a search for a fragment's poses with the learned potential PET-MAD (76 atoms): 358 s on 16 vCPUs (AMD EPYC).", "a search for a fragment's poses among spectators with the learned potential PET-MAD (84 atoms): 193 s on 16 vCPUs (AMD EPYC).", "r²SCAN+rVV10 single point on a slab in our DFT code, with a search for lower electronic states, 2 runs (80 to 84 atoms): 178 to 554 s each on 16 vCPUs (AMD EPYC, Intel Xeon).", "optB88-vdW single point on a slab in our DFT code, with a search for lower electronic states, 2 runs (80 to 84 atoms): 66 to 306 s each on 16 vCPUs (AMD EPYC, Intel Xeon).", "RPBE single point on a slab in our DFT code, with a search for lower electronic states, 2 runs (80 to 84 atoms): 44 to 90 s each on 16 vCPUs (AMD EPYC, Intel Xeon).", "rev-vdW-DF2 force constants of an adsorbate by finite differences in our DFT code (84 atoms): 970 s on 16 vCPUs (Intel Xeon)."]}